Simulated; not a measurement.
{"series": "XPS lines: A vacancy of O at the interface, for orthorhombic Hf₀.₅Zr₀.₅O₂ between electrodes, by the electrode", "what_changes": "the electrode. The atom with the hole differs too, as each member says", "about": "These values are gathered from the members' own records, and the series may have further members that aren't given here. A pair of members is compared in the methods that have both. The methods disagree on it if two put it in opposite orders, each by more than any stated margin, and it's otherwise too close to tell if one is within that margin. Signs are counted likewise. A percentage is null where the mean size is within the margin. Agreement between methods doesn't show that they're right.", "quantities": [{"quantity": "the change that the defect makes in an atom's Hf 4f binding energy, in eV", "methods_and_checks": ["XPS binding energies by ΔSCF in VASP 6.6.1, with plane waves to 420 eV and PAW potentials, in the meta-GGA r²SCAN, the meta-GGA LAK and the GGA PBEsol, each self-consistent. A binding energy is the total energy with one core electron taken from one atom, less the ground state's, with the atoms held. The valence electrons relax about the hole. The hole is spherical and has no spin, and the other core electrons are frozen, so there are no multiplets, spin–orbit splittings, satellites or widths. The structures were relaxed beforehand in our DFT code's r²SCAN. The runs have the one k-point (¼, ¼, 0), 0.2 eV of Gaussian smearing and no spin. The electron goes to the Fermi level, so the cell stays neutral. The hole's periodic images are removed by this study's own model of a Gaussian charge between grounded plates, with the oxide's calculated optical permittivity. The metal's electrons screen the hole, partly on its own atom, whose gain is counted in the bands within about 1 eV of the Fermi level. Holes are made only in the metal and within about 5.5 Å of it, since in so small a cell a further one and its images can pull the oxide's conduction band down to the Fermi level. The defect has the lowest form that a search found near its site, from starts that were built by rule or proposed by learned potentials. It's named as it was built, and its bonds show what it became. Only a few of the added and near atoms have a hole. Most near ones were picked for a bond to an added atom or for the largest change of their potential in our DFT code, so they aren't typical. The Fermi level sets its charge. Its own images are removed by that model too, with the static permittivity and a charge that is fitted to the far atoms' levels. Each binding energy is calculated as a difference from the same line in a gas. A shift uses no measured value. Against measurements, this study's HSE06 values (r²SCAN's at metals) were off on average by 0.32 eV (28.4%) in 55 shifts of atoms at interfaces or defects (with the right sign in 50 of the 51 of 0.3 eV or more), 0.33 eV (12.1%) in 16 shifts between layers (with the right sign in 16 of the 16 of 0.3 eV or more) and 0.42 eV (42% of a typical shift of 1 eV) in 38 lines counted from another element's or from a metal's Fermi level. Our marks are 25% with nine right signs in ten for each of the first two groups, and 0.5 eV for the third. By those, the first misses. Without GeO₂'s values, whose miss led us to change Ge's PAW file, the first group was 0.29 eV (26.6%) off, and the first misses. 49 more measured values have no calculated one. A measured peak's assignment to a bonding is itself often inferred, and some were measured on another shell, as Ga's and Ge's 3d. As a test of the frozen core, HSE06's shifts between gas molecules were set against all-electron ΔSCF in PySCF: Hf 4f was, on average over 3 shifts, 0.29 eV (21%) too large. Each value is one atom's, in one small model, and atoms of one bonding differ by a few tenths of an eV in a glass. The core is frozen but for the hole."], "members": [{"member": "TiN(111) with 5.6 more O per nm²: a vacancy of O (built at O146), 1.5 Å outside the electrode's outer plane at interface 1: Hf159, 2.1 Å from the defect's centre, with bonds to six O and one N", "note": "With the defect, N106 lies 3.0 Å from its own site in the clean stack; N106 has moved onto the site of O146; 4 bonds beyond the defect's own atoms have formed or broken, so the changes include a rearrangement of the stack. In r²SCAN, LAK and PBEsol the hole on Hf159 with the defect takes much of an electron from the metal, so its line is a well-screened state's, up to about 1 eV under the poorly screened one. In r²SCAN, LAK and PBEsol the hole on Hf159 in the clean stack takes much of an electron from the metal, so its line is a well-screened state's, up to about 1 eV under the poorly screened one.", "r²SCAN": -0.52, "LAK": -0.52, "PBEsol": -0.49}, {"member": "TiN(111): a vacancy of O (built at O355), 1.4 Å outside the electrode's outer plane at interface 2: Hf341, 2.5 Å from the defect's centre, with bonds to five O and one Ti", "note": "In r²SCAN, LAK and PBEsol the hole on Hf341 with the defect takes much of an electron from the metal, so its line is a well-screened state's, up to about 1 eV under the poorly screened one. In r²SCAN, LAK and PBEsol the hole on Hf341 in the clean stack takes much of an electron from the metal, so its line is a well-screened state's, up to about 1 eV under the poorly screened one.", "r²SCAN": -0.33, "LAK": -0.33, "PBEsol": -0.3}, {"member": "W(001) with 6.0 more O per nm²: a vacancy of O (built at O250), 1.4 Å outside the electrode's outer plane at interface 2: Hf240, 2.1 Å from the defect's centre, with bonds to six O", "note": "With the defect, the defect has rebonded, and left the site at which it was built; O273 lies 2.6 Å from its own site in the clean stack; O273 has moved onto the site of O250.", "r²SCAN": -0.22, "LAK": -0.23, "PBEsol": -0.21}, {"member": "W(001): a vacancy of O (built at O82), 2.0 Å into the orthorhombic Hf₀.₅Zr₀.₅O₂ from the electrode's outer plane at interface 1: Hf92, 2.2 Å from the defect's centre, with bonds to four O and two W", "note": "In r²SCAN, LAK and PBEsol the hole on Hf92 with the defect takes much of an electron from the metal, so its line is a well-screened state's, up to about 1 eV under the poorly screened one. In r²SCAN, LAK and PBEsol the hole on Hf92 in the clean stack takes much of an electron from the metal, so its line is a well-screened state's, up to about 1 eV under the poorly screened one.", "r²SCAN": -0.5, "LAK": -0.53, "PBEsol": -0.4}], "agreement": {"margin": 0.1, "all methods": {"on_each_member's_sign": {"agree": 4, "disagree": 0}, "on_each_pair's_order": {"agree": 3, "disagree": 0, "too_close_to_tell": 3}}, "LAK against r²SCAN": {"on_each_member's_sign": {"agree": 4, "disagree": 0}, "on_each_pair's_order": {"agree": 4, "disagree": 0, "too_close_to_tell": 2}, "mean_difference": -0.01, "mean_absolute_difference_as_percent_of_the_mean_size": 2.5, "mean_absolute_difference_in_changes_between_members_as_percent_of_their_mean_size": 9.3}, "PBEsol against r²SCAN": {"on_each_member's_sign": {"agree": 4, "disagree": 0}, "on_each_pair's_order": {"agree": 3, "disagree": 0, "too_close_to_tell": 3}, "mean_difference": 0.0425, "mean_absolute_difference_as_percent_of_the_mean_size": 10.8, "mean_absolute_difference_in_changes_between_members_as_percent_of_their_mean_size": 25.2}}}, {"quantity": "the change that the defect makes in an atom's N 1s binding energy, in eV", "methods_and_checks": ["XPS binding energies by ΔSCF in VASP 6.6.1, with plane waves to 420 eV and PAW potentials, in the meta-GGA r²SCAN, the meta-GGA LAK and the GGA PBEsol, each self-consistent. A binding energy is the total energy with one core electron taken from one atom, less the ground state's, with the atoms held. The valence electrons relax about the hole. The hole is spherical and has no spin, and the other core electrons are frozen, so there are no multiplets, spin–orbit splittings, satellites or widths. The structures were relaxed beforehand in our DFT code's r²SCAN. The runs have the one k-point (¼, ¼, 0), 0.2 eV of Gaussian smearing and no spin. The electron goes to the Fermi level, so the cell stays neutral. The hole's periodic images are removed by this study's own model of a Gaussian charge between grounded plates, with the oxide's calculated optical permittivity. The metal's electrons screen the hole, partly on its own atom, whose gain is counted in the bands within about 1 eV of the Fermi level. Holes are made only in the metal and within about 5.5 Å of it, since in so small a cell a further one and its images can pull the oxide's conduction band down to the Fermi level. The defect has the lowest form that a search found near its site, from starts that were built by rule or proposed by learned potentials. It's named as it was built, and its bonds show what it became. Only a few of the added and near atoms have a hole. Most near ones were picked for a bond to an added atom or for the largest change of their potential in our DFT code, so they aren't typical. The Fermi level sets its charge. Its own images are removed by that model too, with the static permittivity and a charge that is fitted to the far atoms' levels. Each binding energy is calculated as a difference from the same line in a gas, and put on an absolute scale by the measured N 1s at 405.56 eV in NH₃ (as given in Huang, J. Chem. Theory Comput., 20, 7990, 2024). A shift uses no measured value. Against measurements, this study's HSE06 values (r²SCAN's at metals) were off on average by 0.32 eV (28.4%) in 55 shifts of atoms at interfaces or defects (with the right sign in 50 of the 51 of 0.3 eV or more), 0.33 eV (12.1%) in 16 shifts between layers (with the right sign in 16 of the 16 of 0.3 eV or more) and 0.42 eV (42% of a typical shift of 1 eV) in 38 lines counted from another element's or from a metal's Fermi level. Our marks are 25% with nine right signs in ten for each of the first two groups, and 0.5 eV for the third. By those, the first misses. Without GeO₂'s values, whose miss led us to change Ge's PAW file, the first group was 0.29 eV (26.6%) off, and the first misses. 49 more measured values have no calculated one. A measured peak's assignment to a bonding is itself often inferred, and some were measured on another shell, as Ga's and Ge's 3d. As a test of the frozen core, HSE06's shifts between gas molecules were set against all-electron ΔSCF in PySCF: N 1s was, on average over 5 shifts, 0.07 eV (2%) off. Each value is one atom's, in one small model, and atoms of one bonding differ by a few tenths of an eV in a glass. The core is frozen but for the hole."], "members": [{"member": "TiN(111) with 5.6 more O per nm²: a vacancy of O (built at O146), 1.5 Å outside the electrode's outer plane at interface 1: N106, 0.0 Å from the defect's centre, with bonds to three Ti and two Hf", "note": "With the defect, N106 lies 3.0 Å from its own site in the clean stack; N106 has moved onto the site of O146; 4 bonds beyond the defect's own atoms have formed or broken, so the changes include a rearrangement of the stack.", "r²SCAN": -0.37, "LAK": -0.36, "PBEsol": -0.4}, {"member": "TiN(111) with 5.6 more O per nm²: a vacancy of O (built at O351), 1.3 Å outside the electrode's outer plane at interface 2: N33, 3.0 Å from the defect's centre, with bonds to six Ti", "r²SCAN": -0.09, "LAK": -0.09, "PBEsol": -0.09}], "agreement": {"margin": 0.1, "all methods": {"on_each_member's_sign": {"agree": 1, "disagree": 0, "too_close_to_tell": 1}, "on_each_pair's_order": {"agree": 1, "disagree": 0}}, "LAK against r²SCAN": {"on_each_member's_sign": {"agree": 1, "disagree": 0, "too_close_to_tell": 1}, "on_each_pair's_order": {"agree": 1, "disagree": 0}, "mean_difference": 0.005, "mean_absolute_difference_as_percent_of_the_mean_size": 2.2, "mean_absolute_difference_in_changes_between_members_as_percent_of_their_mean_size": 3.6}, "PBEsol against r²SCAN": {"on_each_member's_sign": {"agree": 1, "disagree": 0, "too_close_to_tell": 1}, "on_each_pair's_order": {"agree": 1, "disagree": 0}, "mean_difference": -0.015, "mean_absolute_difference_as_percent_of_the_mean_size": 6.5, "mean_absolute_difference_in_changes_between_members_as_percent_of_their_mean_size": 10.7}}}, {"quantity": "the change that the defect makes in an atom's Ti 2p binding energy, in eV", "methods_and_checks": ["XPS binding energies by ΔSCF in VASP 6.6.1, with plane waves to 420 eV and PAW potentials, in the meta-GGA r²SCAN, the meta-GGA LAK and the GGA PBEsol, each self-consistent. A binding energy is the total energy with one core electron taken from one atom, less the ground state's, with the atoms held. The valence electrons relax about the hole. The hole is spherical and has no spin, and the other core electrons are frozen, so there are no multiplets, spin–orbit splittings, satellites or widths. The structures were relaxed beforehand in our DFT code's r²SCAN. The runs have the one k-point (¼, ¼, 0), 0.2 eV of Gaussian smearing and no spin. The electron goes to the Fermi level, so the cell stays neutral. The hole's periodic images are removed by this study's own model of a Gaussian charge between grounded plates, with the oxide's calculated optical permittivity. The metal's electrons screen the hole, partly on its own atom, whose gain is counted in the bands within about 1 eV of the Fermi level. Holes are made only in the metal and within about 5.5 Å of it, since in so small a cell a further one and its images can pull the oxide's conduction band down to the Fermi level. The defect has the lowest form that a search found near its site, from starts that were built by rule or proposed by learned potentials. It's named as it was built, and its bonds show what it became. Only a few of the added and near atoms have a hole. Most near ones were picked for a bond to an added atom or for the largest change of their potential in our DFT code, so they aren't typical. The Fermi level sets its charge. Its own images are removed by that model too, with the static permittivity and a charge that is fitted to the far atoms' levels. Each binding energy is calculated as a difference from the same line in a gas, and put on an absolute scale by the measured Ti 2p₃/₂ at 465.4 eV in TiCl₄ (as given in Kahk, Faraday Discuss., 236, 364, 2022). A shift uses no measured value. Against measurements, this study's HSE06 values (r²SCAN's at metals) were off on average by 0.32 eV (28.4%) in 55 shifts of atoms at interfaces or defects (with the right sign in 50 of the 51 of 0.3 eV or more), 0.33 eV (12.1%) in 16 shifts between layers (with the right sign in 16 of the 16 of 0.3 eV or more) and 0.42 eV (42% of a typical shift of 1 eV) in 38 lines counted from another element's or from a metal's Fermi level. Our marks are 25% with nine right signs in ten for each of the first two groups, and 0.5 eV for the third. By those, the first misses. Without GeO₂'s values, whose miss led us to change Ge's PAW file, the first group was 0.29 eV (26.6%) off, and the first misses. 49 more measured values have no calculated one. A measured peak's assignment to a bonding is itself often inferred, and some were measured on another shell, as Ga's and Ge's 3d. As a test of the frozen core, HSE06's shifts between gas molecules were set against all-electron ΔSCF in PySCF: Ti 2p was, in one shift, 0.29 eV (7%) too large. Each value is one atom's, in one small model, and atoms of one bonding differ by a few tenths of an eV in a glass. The core is frozen but for the hole."], "members": [{"member": "TiN(111) with 5.6 more O per nm²: a vacancy of O (built at O146), 1.5 Å outside the electrode's outer plane at interface 1: Ti127, 2.1 Å from the defect's centre, with bonds to three N and two O", "note": "With the defect, N106 lies 3.0 Å from its own site in the clean stack; N106 has moved onto the site of O146; 4 bonds beyond the defect's own atoms have formed or broken, so the changes include a rearrangement of the stack.", "r²SCAN": -0.28, "LAK": -0.25, "PBEsol": -0.31}, {"member": "TiN(111) with 5.6 more O per nm²: a vacancy of O (built at O351), 1.3 Å outside the electrode's outer plane at interface 2: Ti12, 2.1 Å from the defect's centre, with bonds to three N and two O", "r²SCAN": -0.24, "LAK": -0.21, "PBEsol": -0.26}, {"member": "TiN(111): a vacancy of O (built at O355), 1.4 Å outside the electrode's outer plane at interface 2: Ti1, 2.0 Å from the defect's centre, with bonds to three N, one Hf and one O", "r²SCAN": -0.2, "LAK": -0.18, "PBEsol": -0.21}], "agreement": {"margin": 0.1, "all methods": {"on_each_member's_sign": {"agree": 3, "disagree": 0}, "on_each_pair's_order": {"agree": 0, "disagree": 0, "too_close_to_tell": 3}}, "LAK against r²SCAN": {"on_each_member's_sign": {"agree": 3, "disagree": 0}, "on_each_pair's_order": {"agree": 0, "disagree": 0, "too_close_to_tell": 3}, "mean_difference": 0.0267, "mean_absolute_difference_as_percent_of_the_mean_size": 11.1, "mean_absolute_difference_in_changes_between_members_as_percent_of_their_mean_size": null}, "PBEsol against r²SCAN": {"on_each_member's_sign": {"agree": 3, "disagree": 0}, "on_each_pair's_order": {"agree": 0, "disagree": 0, "too_close_to_tell": 3}, "mean_difference": -0.02, "mean_absolute_difference_as_percent_of_the_mean_size": 8.3, "mean_absolute_difference_in_changes_between_members_as_percent_of_their_mean_size": null}}}, {"quantity": "the change that the defect makes in an atom's O 1s binding energy, in eV", "methods_and_checks": ["XPS binding energies by ΔSCF in VASP 6.6.1, with plane waves to 420 eV and PAW potentials, in the meta-GGA r²SCAN, the meta-GGA LAK and the GGA PBEsol, each self-consistent. A binding energy is the total energy with one core electron taken from one atom, less the ground state's, with the atoms held. The valence electrons relax about the hole. The hole is spherical and has no spin, and the other core electrons are frozen, so there are no multiplets, spin–orbit splittings, satellites or widths. The structures were relaxed beforehand in our DFT code's r²SCAN. The runs have the one k-point (¼, ¼, 0), 0.2 eV of Gaussian smearing and no spin. The electron goes to the Fermi level, so the cell stays neutral. The hole's periodic images are removed by this study's own model of a Gaussian charge between grounded plates, with the oxide's calculated optical permittivity. The metal's electrons screen the hole, partly on its own atom, whose gain is counted in the bands within about 1 eV of the Fermi level. Holes are made only in the metal and within about 5.5 Å of it, since in so small a cell a further one and its images can pull the oxide's conduction band down to the Fermi level. The defect has the lowest form that a search found near its site, from starts that were built by rule or proposed by learned potentials. It's named as it was built, and its bonds show what it became. Only a few of the added and near atoms have a hole. Most near ones were picked for a bond to an added atom or for the largest change of their potential in our DFT code, so they aren't typical. The Fermi level sets its charge. Its own images are removed by that model too, with the static permittivity and a charge that is fitted to the far atoms' levels. Each binding energy is calculated as a difference from the same line in a gas, and put on an absolute scale by the measured O 1s at 539.9 eV in H₂O (as given in Huang, J. Chem. Theory Comput., 20, 7990, 2024). A shift uses no measured value. Against measurements, this study's HSE06 values (r²SCAN's at metals) were off on average by 0.32 eV (28.4%) in 55 shifts of atoms at interfaces or defects (with the right sign in 50 of the 51 of 0.3 eV or more), 0.33 eV (12.1%) in 16 shifts between layers (with the right sign in 16 of the 16 of 0.3 eV or more) and 0.42 eV (42% of a typical shift of 1 eV) in 38 lines counted from another element's or from a metal's Fermi level. Our marks are 25% with nine right signs in ten for each of the first two groups, and 0.5 eV for the third. By those, the first misses. Without GeO₂'s values, whose miss led us to change Ge's PAW file, the first group was 0.29 eV (26.6%) off, and the first misses. 49 more measured values have no calculated one. A measured peak's assignment to a bonding is itself often inferred, and some were measured on another shell, as Ga's and Ge's 3d. Of the shifts in the first two groups, O's 12 were 0.50 eV (32.1%) off. As a test of the frozen core, HSE06's shifts between gas molecules were set against all-electron ΔSCF in PySCF: O 1s was, on average over 15 shifts, 0.02 eV (1%) off. Each value is one atom's, in one small model, and atoms of one bonding differ by a few tenths of an eV in a glass. The core is frozen but for the hole."], "members": [{"member": "TiN(111) with 5.6 more O per nm²: a vacancy of O (built at O351), 1.3 Å outside the electrode's outer plane at interface 2: O325, 2.9 Å from the defect's centre, with bonds to two Zr and one Hf", "r²SCAN": -0.12, "LAK": -0.14, "PBEsol": -0.09}, {"member": "W(001) with 6.0 more O per nm²: a vacancy of O (built at O250), 1.4 Å outside the electrode's outer plane at interface 2: O271, 2.6 Å from the defect's centre, with bonds to two Hf and two W", "note": "With the defect, the defect has rebonded, and left the site at which it was built; O273 lies 2.6 Å from its own site in the clean stack; O273 has moved onto the site of O250.", "r²SCAN": 0.72, "LAK": 0.69, "PBEsol": 0.73}, {"member": "W(001) with 6.0 more O per nm²: a vacancy of O (built at O250), 1.4 Å outside the electrode's outer plane at interface 2: O273, 0.1 Å from the defect's centre, with bonds to two W and one Hf", "note": "With the defect, the defect has rebonded, and left the site at which it was built; O273 lies 2.6 Å from its own site in the clean stack; O273 has moved onto the site of O250.", "r²SCAN": 0.54, "LAK": 0.56, "PBEsol": 0.49}, {"member": "W(001) with 6.0 more O per nm²: a vacancy of O (built at O83), 2.1 Å into the orthorhombic Hf₀.₅Zr₀.₅O₂ from the electrode's outer plane at interface 1: O114, 2.3 Å from the defect's centre, with bonds to two Hf and two Zr", "r²SCAN": 0.54, "LAK": 0.55, "PBEsol": 0.48}, {"member": "W(001) with 6.0 more O per nm²: a vacancy of O (built at O83), 2.1 Å into the orthorhombic Hf₀.₅Zr₀.₅O₂ from the electrode's outer plane at interface 1: O85, 1.8 Å from the defect's centre, with bonds to two Zr and one W", "r²SCAN": 0.41, "LAK": 0.46, "PBEsol": 0.3}, {"member": "W(001): a vacancy of O (built at O82), 2.0 Å into the orthorhombic Hf₀.₅Zr₀.₅O₂ from the electrode's outer plane at interface 1: O111, 2.1 Å from the defect's centre, with bonds to two Zr and one Hf", "r²SCAN": -0.1, "LAK": -0.1, "PBEsol": -0.09}, {"member": "W(001): a vacancy of O (built at O82), 2.0 Å into the orthorhombic Hf₀.₅Zr₀.₅O₂ from the electrode's outer plane at interface 1: O99, 3.3 Å from the defect's centre, with bonds to two Zr and one Hf", "r²SCAN": -0.43, "LAK": -0.42, "PBEsol": -0.43}], "agreement": {"margin": 0.1, "all methods": {"on_each_member's_sign": {"agree": 5, "disagree": 0, "too_close_to_tell": 2}, "on_each_pair's_order": {"agree": 17, "disagree": 0, "too_close_to_tell": 4}}, "LAK against r²SCAN": {"on_each_member's_sign": {"agree": 6, "disagree": 0, "too_close_to_tell": 1}, "on_each_pair's_order": {"agree": 17, "disagree": 0, "too_close_to_tell": 4}, "mean_difference": 0.00571, "mean_absolute_difference_as_percent_of_the_mean_size": 4.9, "mean_absolute_difference_in_changes_between_members_as_percent_of_their_mean_size": 6.1}, "PBEsol against r²SCAN": {"on_each_member's_sign": {"agree": 5, "disagree": 0, "too_close_to_tell": 2}, "on_each_pair's_order": {"agree": 19, "disagree": 0, "too_close_to_tell": 2}, "mean_difference": -0.0243, "mean_absolute_difference_as_percent_of_the_mean_size": 9.4, "mean_absolute_difference_in_changes_between_members_as_percent_of_their_mean_size": 11.5}}}, {"quantity": "the change that the defect makes in an atom's Zr 3d binding energy, in eV", "methods_and_checks": ["XPS binding energies by ΔSCF in VASP 6.6.1, with plane waves to 420 eV and PAW potentials, in the meta-GGA r²SCAN, the meta-GGA LAK and the GGA PBEsol, each self-consistent. A binding energy is the total energy with one core electron taken from one atom, less the ground state's, with the atoms held. The valence electrons relax about the hole. The hole is spherical and has no spin, and the other core electrons are frozen, so there are no multiplets, spin–orbit splittings, satellites or widths. The structures were relaxed beforehand in our DFT code's r²SCAN. The runs have the one k-point (¼, ¼, 0), 0.2 eV of Gaussian smearing and no spin. The electron goes to the Fermi level, so the cell stays neutral. The hole's periodic images are removed by this study's own model of a Gaussian charge between grounded plates, with the oxide's calculated optical permittivity. The metal's electrons screen the hole, partly on its own atom, whose gain is counted in the bands within about 1 eV of the Fermi level. Holes are made only in the metal and within about 5.5 Å of it, since in so small a cell a further one and its images can pull the oxide's conduction band down to the Fermi level. The defect has the lowest form that a search found near its site, from starts that were built by rule or proposed by learned potentials. It's named as it was built, and its bonds show what it became. Only a few of the added and near atoms have a hole. Most near ones were picked for a bond to an added atom or for the largest change of their potential in our DFT code, so they aren't typical. The Fermi level sets its charge. Its own images are removed by that model too, with the static permittivity and a charge that is fitted to the far atoms' levels. Each binding energy is calculated as a difference from the same line in a gas. A shift uses no measured value. Against measurements, this study's HSE06 values (r²SCAN's at metals) were off on average by 0.32 eV (28.4%) in 55 shifts of atoms at interfaces or defects (with the right sign in 50 of the 51 of 0.3 eV or more), 0.33 eV (12.1%) in 16 shifts between layers (with the right sign in 16 of the 16 of 0.3 eV or more) and 0.42 eV (42% of a typical shift of 1 eV) in 38 lines counted from another element's or from a metal's Fermi level. Our marks are 25% with nine right signs in ten for each of the first two groups, and 0.5 eV for the third. By those, the first misses. Without GeO₂'s values, whose miss led us to change Ge's PAW file, the first group was 0.29 eV (26.6%) off, and the first misses. 49 more measured values have no calculated one. A measured peak's assignment to a bonding is itself often inferred, and some were measured on another shell, as Ga's and Ge's 3d. As a test of the frozen core, HSE06's shifts between gas molecules were set against all-electron ΔSCF in PySCF: Zr 3d was, in one shift, 0.09 eV (4%) too large. Each value is one atom's, in one small model, and atoms of one bonding differ by a few tenths of an eV in a glass. The core is frozen but for the hole."], "members": [{"member": "TiN(111) with 5.6 more O per nm²: a vacancy of O (built at O351), 1.3 Å outside the electrode's outer plane at interface 2: Zr339, 2.2 Å from the defect's centre, with bonds to six O", "note": "In PBEsol the hole on Zr339 with the defect takes much of an electron from the metal, so its line is a well-screened state's, up to about 1 eV under the poorly screened one. In LAK and PBEsol the hole on Zr339 in the clean stack takes much of an electron from the metal, so its line is a well-screened state's, up to about 1 eV under the poorly screened one.", "PBEsol": -0.41}, {"member": "W(001) with 6.0 more O per nm²: a vacancy of O (built at O83), 2.1 Å into the orthorhombic Hf₀.₅Zr₀.₅O₂ from the electrode's outer plane at interface 1: Zr95, 2.3 Å from the defect's centre, with bonds to seven O", "note": "In r²SCAN, LAK and PBEsol the hole on Zr95 with the defect takes much of an electron from the metal, so its line is a well-screened state's, up to about 1 eV under the poorly screened one. In r²SCAN, LAK and PBEsol the hole on Zr95 in the clean stack takes much of an electron from the metal, so its line is a well-screened state's, up to about 1 eV under the poorly screened one.", "r²SCAN": 0.27, "LAK": 0.31, "PBEsol": 0.21}]}, {"quantity": "the change that the defect makes in an atom's W 4f binding energy, in eV", "methods_and_checks": ["XPS binding energies by ΔSCF in VASP 6.6.1, with plane waves to 420 eV and PAW potentials, in the meta-GGA r²SCAN, the meta-GGA LAK and the GGA PBEsol, each self-consistent. A binding energy is the total energy with one core electron taken from one atom, less the ground state's, with the atoms held. The valence electrons relax about the hole. The hole is spherical and has no spin, and the other core electrons are frozen, so there are no multiplets, spin–orbit splittings, satellites or widths. The structures were relaxed beforehand in our DFT code's r²SCAN. The runs have the one k-point (¼, ¼, 0), 0.2 eV of Gaussian smearing and no spin. The electron goes to the Fermi level, so the cell stays neutral. The hole's periodic images are removed by this study's own model of a Gaussian charge between grounded plates, with the oxide's calculated optical permittivity. The metal's electrons screen the hole, partly on its own atom, whose gain is counted in the bands within about 1 eV of the Fermi level. Holes are made only in the metal and within about 5.5 Å of it, since in so small a cell a further one and its images can pull the oxide's conduction band down to the Fermi level. The defect has the lowest form that a search found near its site, from starts that were built by rule or proposed by learned potentials. It's named as it was built, and its bonds show what it became. Only a few of the added and near atoms have a hole. Most near ones were picked for a bond to an added atom or for the largest change of their potential in our DFT code, so they aren't typical. The Fermi level sets its charge. Its own images are removed by that model too, with the static permittivity and a charge that is fitted to the far atoms' levels. Each binding energy is calculated as a difference from the same line in a gas, and put on an absolute scale by the measured W 4f₇/₂ at 37.92 eV in W(CO)₆ (as given in Chen, Lawrence Berkeley Laboratory preprint LBL-11443, 1980). A shift uses no measured value. Against measurements, this study's HSE06 values (r²SCAN's at metals) were off on average by 0.32 eV (28.4%) in 55 shifts of atoms at interfaces or defects (with the right sign in 50 of the 51 of 0.3 eV or more), 0.33 eV (12.1%) in 16 shifts between layers (with the right sign in 16 of the 16 of 0.3 eV or more) and 0.42 eV (42% of a typical shift of 1 eV) in 38 lines counted from another element's or from a metal's Fermi level. Our marks are 25% with nine right signs in ten for each of the first two groups, and 0.5 eV for the third. By those, the first misses. Without GeO₂'s values, whose miss led us to change Ge's PAW file, the first group was 0.29 eV (26.6%) off, and the first misses. 49 more measured values have no calculated one. A measured peak's assignment to a bonding is itself often inferred, and some were measured on another shell, as Ga's and Ge's 3d. Of the shifts in the first two groups, W's 3 were 0.08 eV (22%) off, too small. As a test of the frozen core, HSE06's shifts between gas molecules were set against all-electron ΔSCF in PySCF: W 4f was, in one shift, 0.20 eV (5%) too large. Each value is one atom's, in one small model, and atoms of one bonding differ by a few tenths of an eV in a glass. The core is frozen but for the hole."], "members": [{"member": "W(001) with 6.0 more O per nm²: a vacancy of O (built at O250), 1.4 Å outside the electrode's outer plane at interface 2: W5, 2.1 Å from the defect's centre, with bonds to six W and two O", "note": "With the defect, the defect has rebonded, and left the site at which it was built; O273 lies 2.6 Å from its own site in the clean stack; O273 has moved onto the site of O250.", "r²SCAN": -0.11, "LAK": -0.13, "PBEsol": -0.08}, {"member": "W(001) with 6.0 more O per nm²: a vacancy of O (built at O83), 2.1 Å into the orthorhombic Hf₀.₅Zr₀.₅O₂ from the electrode's outer plane at interface 1: W67, 2.4 Å from the defect's centre, with bonds to eight W and two O", "r²SCAN": -0.17, "LAK": -0.17, "PBEsol": -0.18}, {"member": "W(001): a vacancy of O (built at O82), 2.0 Å into the orthorhombic Hf₀.₅Zr₀.₅O₂ from the electrode's outer plane at interface 1: W75, 2.0 Å from the defect's centre, with bonds to eight W and two Hf", "r²SCAN": -0.26, "LAK": -0.26, "PBEsol": -0.23}], "agreement": {"margin": 0.1, "all methods": {"on_each_member's_sign": {"agree": 2, "disagree": 0, "too_close_to_tell": 1}, "on_each_pair's_order": {"agree": 1, "disagree": 0, "too_close_to_tell": 2}}, "LAK against r²SCAN": {"on_each_member's_sign": {"agree": 3, "disagree": 0}, "on_each_pair's_order": {"agree": 1, "disagree": 0, "too_close_to_tell": 2}, "mean_difference": -0.00667, "mean_absolute_difference_as_percent_of_the_mean_size": 3.7, "mean_absolute_difference_in_changes_between_members_as_percent_of_their_mean_size": 13.3}, "PBEsol against r²SCAN": {"on_each_member's_sign": {"agree": 2, "disagree": 0, "too_close_to_tell": 1}, "on_each_pair's_order": {"agree": 1, "disagree": 0, "too_close_to_tell": 2}, "mean_difference": 0.0167, "mean_absolute_difference_as_percent_of_the_mean_size": 13.0, "mean_absolute_difference_in_changes_between_members_as_percent_of_their_mean_size": 26.7}}}]}